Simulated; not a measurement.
{"fragment": "Ru(C2H5)Cp(CO)2", "formula": "RuC9H10O2", "covered_by": "H*, 20 in the cell, or 11.8 a nm²", "abbreviations": {"Cp": "cyclopentadienyl, C5H5"}, "face": "Ru(10-15)", "about": "Part of a network of reactions for the thermal atomic layer deposition of Ru on itself. The slab was cut from the crystal at rev-vdW-DF2's lattice (a = 2.711, c = 4.276 Å), and is 7.2 Å thick, with its lowest 50% of atoms held. It has narrow (0001) terraces, between steps of both close-packed sorts. In rev-vdW-DF2's tests of this slab with Cl, CO and an adatom, a finer k-mesh than the energies' moved an energy of adsorption by up to 0.01 eV (0.6%), a wider cell (where the site was the same) by 0.01 eV (0.6%), and more held layers by 0.13 eV (7.0%), where the percentages are of those energies' mean size.", "method": "Plane-wave PAW DFT in our DFT code. rev-vdW-DF2 made the structures and vibrations, from starts that learned potentials proposed, and r²SCAN+rVV10, optB88-vdW and RPBE are single points on those structures. optB88-vdW is close kin to rev-vdW-DF2, so their agreement shows little. RPBE has no dispersion, so it binds large fragments too weakly, to the slab and to each other. A star marks what is adsorbed. Energies are electronic, with no zero-point energy unless they say so. PET-MAD ran with D3 dispersion. The slab is Ru100, with its lowest 50 atoms held, in a cell of 1.69 nm² by 27.5 Å, with a dipole correction. Its k-mesh is 2×2 shifted for structures and 2×2 shifted for energies, which are extrapolated from a Gaussian smearing of 0.2 eV. Each energy had a search for lower electronic states. rev-vdW-DF2's also tested for a magnet, and the other methods have spin only where it found one. In a bond or a structure the slab's atoms are marked (s) and the layer's (l), and z is from the slab's highest atom under the layer alone. Atoms count as bonded within 1.22 times the sum of their covalent radii plus 0.1 Å, and hollows of different stacking aren't told apart. Wavenumbers are with the slab held still, so by the reduced mass the stretch of a bond to one of its atoms is too low, by up to about half where that atom is much the lighter. The layer is held still too, so the stretch of a heavy atom's bond to one of its light atoms can be several times too low. The layer's copies are spectators, and whatever the equation names is added to them. Every structure has that same count, which stay whole on the slab but are arranged anew, and its energy is taken against the layer alone, as its own search arranged it, which needn't be the lowest way. What is added can squeeze the spectators into the rest of a small cell, which can cost more than on a wide face at this coverage. Only a metal atom that is added, bare or in a complex, may bond to spectators, and not if one of its ligands is their like. Any other bond to one counts as another species, and so as another step. Whether such a layer would form, or last at a process's temperature, isn't tested here.", "the_layer_alone_in_rev-vdW-DF2": {"copies_by_their_bonds": {"H to 3 Ru": 10, "H to 2 Ru": 10}}, "known_errors": ["Against 9 binding energies of H, O and small molecules on Ru, Rh and Ir, derived from measurements, the mean absolute error was 0.33 eV (29% of the mean size) in rev-vdW-DF2, 0.49 (43%) in r²SCAN+rVV10, 0.33 (29%) in optB88-vdW and 0.29 (25%) in RPBE. In rev-vdW-DF2, all of them were too strong. RPBE's error is mostly that of NH₃ and two alkanes, which it binds too weakly or not at all. In rev-vdW-DF2, 7 differences between them of over 0.2 eV (0.61 on average) were 25% off, and 100% had the right sign. So rev-vdW-DF2 missed our pass mark (0.2 eV and 25%, with differences under 50% off and 85% right in sign). Trends between faces are barely tested. No measured case had a halogen, a precursor or a large ligand, or was on Mo or a compound.", "In all 26 whole reactions that were checked against tabulated enthalpies (of metal halides, carbonyls and RuO₄), all four methods put the way from the gaseous precursor to the film too far uphill, by a mean 1.6 to 1.9 eV a molecule (47% to 57% of the mean size). Their spread doesn't show this error, and how it's shared among the steps is unknown.", "That check is of clean faces. Among spectators only two values were checked, water's binding among O on Ru and CO's barrier to burning among O on Rh (with 0.44 of a layer, against the measured 0.5), and the mean absolute error was 0.18 eV (20% of the mean size) in rev-vdW-DF2, 0.33 (37%) in r²SCAN+rVV10, 0.18 (21%) in optB88-vdW and 0.27 (30%) in RPBE. These are too few for a pass.", "A lower arrangement may exist. A fragment that is no step's reactant has seldom had such a start.", "Of 161 random states and tops on covered faces, a search twice as long from another seed found one lower by over 0.1 eV for 29 (18%), by 1.12 eV at most, and only a higher one for 25. It found one for 1 of the 2 that had none.", "In 14 random cases with no spin in the narrower cells, VASP's r²SCAN+rVV10 gave the saddles' heights over their two ends within 0.008 eV of this program's on average (1.0% of their mean size), and 0.04 eV at worst."], "search": "The learned potential PET-MAD relaxed 56 starts, and then 48 changes to the lowest. The starts brought the free molecule down onto the layer or into a hole in it, or took its poses from the clean face, so a lower form may lie behind a barrier. Another learned potential relaxed the lowest again. DFT relaxed 7 of the proposed structures. The given state is from one that was taken from the path of a step.", "reaction": "Ru(C2H5)Cp(CO)2(g) → Ru(C2H5)Cp(CO)2*", "its_energy_eV": {"covered": {"rev-vdW-DF2": -2.15, "r²SCAN+rVV10": -2.7, "optB88-vdW": -1.99, "RPBE": 0.59, "range": "3.29 eV, 177% of their mean size (0.71 eV without RPBE)", "signs": "differ, but only by RPBE's"}}, "entrance": "PET-MAD pressed the molecule through the layer onto the slab and lifted it off in several ways, and DFT relaxed only the highest point of the lowest one or two, with the height of its centre held and springs that keep its bonds from stretching far, which can raise it. A point whose layer then moved by over 0.8 Å is passed over, so the easiest way in may be lower. It lay 2.0 Å from the slab, and at -0.63 eV against the free molecule in rev-vdW-DF2. So no clear barrier over the gas was seen, but the potential may hide one further in. The layer moved by up to 0.6 Å in that relaxation, so a point further in may lie higher.", "in_rev-vdW-DF2": {"bonded": "Ru to 3 Ru; C to 1 Ru (×3); O to 1 Ru", "bonded_on_the_clean_face": "Ru to 4 Ru; C to 1 Ru (×4); O to 1 Ru (×2); C to 3 Ru", "bonds_to_the_slab_Å": {"Ru1–Ru(s)": [2.72, 2.78, 2.87], "C9–Ru(s)": [2.38], "C19–Ru(s)": [1.92], "C21–Ru(s)": [2.01], "O22–Ru(s)": [2.13]}, "own_bonds_Å": {"Ru1–C2": 2.21, "C2–C5": 1.51, "Ru1–C9": 2.36, "Ru1–C11": 2.36, "C9–C11": 1.44, "Ru1–C13": 2.26, "C11–C13": 1.42, "Ru1–C15": 2.21, "C13–C15": 1.44, "Ru1–C17": 2.23, "C9–C17": 1.46, "C15–C17": 1.42, "Ru1–C19": 2.3, "C19–O20": 1.18, "Ru1–C21": 1.97, "C21–O22": 1.23}, "bader_charge_e": -0.45, "bader_charges_e": {"Ru1": 0.65, "C2": -0.11, "C5": 0.02, "C9": -0.18, "C11": -0.07, "C13": -0.08, "C15": -0.08, "C17": -0.09, "C19": 0.75, "O20": -1.11, "C21": 0.59, "O22": -1.13}, "work_function_eV": {"the_layer_alone": 5.53, "with_it": 4.67}, "wavenumbers_cm-1": "53 69 73 95 110 125 132 136 154 160 190 213 258 266 273 279 319 335 343 428 437 455 476 501 519 550 572 650 704 809 811 823 828 890 907 940 945 952 988 1027 1035 1050 1089 1156 1214 1234 1294 1340 1349 1388 1400 1409 1416 1423 1514 1813 2644 2843 2923 2968 3003 3030 3127 3136 3147 3157", "to_the_nearest_spectators_Å": ["H7–H(l) 2.06", "H18–H(l) 2.33", "H10–H(l) 2.35"]}, "notes": ["Ru(C2H5)Cp(CO)2* is bound differently on the clean face (Ru to 4 Ru; C to 1 Ru (×4); O to 1 Ru (×2); C to 3 Ru), so the two faces' values are of unlike states."], "run_times": ["a search for a fragment's layers with the learned potential PET-MAD (140 atoms): 1,670 s on 16 vCPUs (AMD EPYC).", "anneals by molecular dynamics, and relaxations with a learned potential, and not DFT (120 atoms): 63 s on one shared H100.", "relaxations with a learned potential, and not DFT, 2 runs (120 to 142 atoms): 1 to 2 s each on one shared H100.", "rev-vdW-DF2 relaxation of a slab in our DFT code, 11 runs (120 to 142 atoms): 158 to 2,436 s each on 16 vCPUs (AMD EPYC, Intel Xeon).", "rev-vdW-DF2 single point on a slab in our DFT code, with a search for lower electronic states, 5 runs (120 to 142 atoms): 84 to 1,059 s each on 16 vCPUs (AMD EPYC, Intel Xeon).", "a search for a fragment's poses with the learned potential PET-MAD (122 atoms): 2,779 s on 16 vCPUs (AMD EPYC).", "a search for a fragment's poses among spectators with the learned potential PET-MAD (142 atoms): 1,395 s on 16 vCPUs (Intel Xeon).", "r²SCAN+rVV10 single point on a slab in our DFT code, with a search for lower electronic states, 3 runs (120 to 142 atoms): 261 to 573 s each on 16 vCPUs (AMD EPYC, Intel Xeon).", "optB88-vdW single point on a slab in our DFT code, with a search for lower electronic states, 3 runs (120 to 142 atoms): 77 to 155 s each on 16 vCPUs (AMD EPYC, Intel Xeon).", "RPBE single point on a slab in our DFT code, with a search for lower electronic states, 3 runs (120 to 142 atoms): 51 to 101 s each on 16 vCPUs (AMD EPYC, Intel Xeon).", "rev-vdW-DF2 force constants of an adsorbate by finite differences in our DFT code, 4 runs (142 atoms): 1,381 to 2,859 s each on 16 vCPUs (AMD EPYC, Intel Xeon).", "rev-vdW-DF2 relaxation with a molecule's height held in our DFT code, with the learned potential PET-MAD choosing the steps, 2 runs (142 atoms): 682 to 720 s each on 16 vCPUs (AMD EPYC)."]}